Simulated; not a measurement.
{"formula": "HfNi2Zn", "space_group": "P6_3/mmc", "property": "orbital make-up of the electronic states", "method": {"name": "r²SCAN, with Löwdin's projections of the states", "program": "our DFT code", "known_error": "In our tests on 61 crystals, our DFT code and VASP agreed within 0.05 eV on a centre and 1 point on a share nine times in ten, but another choice of orbitals often changes a share by 10 to 60% of itself, and typically moves a centre by 0.1 eV, or by 0.3 for an early metal's d and 0.7 for a metal's p."}, "notes": ["Our DFT code projects the states on free atoms' orbitals, made orthogonal by Löwdin's method, and our own script averages over energy, so counts and shares are approximate.", "A shell's centre is the mean energy of the middle 80% of its filled states, over all its element's atoms, and its marks are the means around their 10% and 90% points. Its count includes its share of the bonds, so a formally empty shell has one too.", "In our tests against measurement (in arXiv:1505.05245 and arXiv:2007.11150), r²SCAN put the d states of Zn and Cd 1.6 to 3.2 eV too high.", "Energies are from the Fermi level, and states are counted down to −12 eV, or −17 for Hf 5d and Zn 3d. A shell may have gaps between its marks, so its centre is a mean and needn't be a level. Weight in a distant band can pull a mark far out, and the centre too.", "Densities of states are of both spins, and are converged to about 5%, except beside narrow peaks and in dips. Those at the Fermi level are averaged over about 0.1 eV, so beside a steep edge they take in its tail.", "The rest of the states lies in shells that aren't named, such as most elements' outer s, or in no orbital, as between the atoms. Most metals' empty p shells aren't projected on, so their neighbours' counts and shares take in part of that weight.", "These states are calculated without spin–orbit coupling, which would split Hf 5d."], "values": {"filled_shells": {"Hf 5d": {"electrons_per_atom": 3.3, "centre_eV": -2.63, "lower_mark_eV": -5.6, "upper_mark_eV": -0.5}, "Ni 3d": {"electrons_per_atom": 8.9, "centre_eV": -2.09, "lower_mark_eV": -3.4, "upper_mark_eV": -1.1}, "Zn 3d": {"electrons_per_atom": 9.9, "centre_eV": -7.36, "lower_mark_eV": -7.5, "upper_mark_eV": -7.0}}, "states_at_the_fermi_level_per_eV_per_atom": 0.56, "mean_states_per_eV_per_atom_in_ranges_from_the_fermi_level": {"−1.5 to 0 eV": 1.13, "−0.3 to 0 eV": 0.49, "0 to 0.3 eV": 0.67, "0 to 1.5 eV": 0.51}, "shares_at_the_fermi_level_percent": {"Ni 3d": 32, "Hf 5d": 32, "Zn 3d": 1, "the rest": 35}, "states_at_the_fermi_level_per_eV_per_atom_of_its_element": {"Hf 5d": 0.72, "Ni 3d": 0.36, "Zn 3d": 0.015}}, "structure": {"cell": {"a": 4.043, "c": 7.923}, "sites": [["Hf", "2c", "1/3", "2/3", 0.25], ["Ni", "4f", "1/3", "2/3", 0.5868], ["Zn", "2a", 0, 0, 0]], "relaxed_in": "r²SCAN", "starting_structure": "a calculated one from the Open Quantum Materials Database"}, "ground_state": {"method": "r²SCAN", "program": "our DFT code", "energy_above_hull_meV_per_atom": 0, "magnetic_order": "none"}, "notes_on_the_results": {"notes": ["Within 1.5 eV of the Fermi level the density of states, per eV and atom and averaged over about 0.1 eV, is highest (2.25) at −1.40 eV. Within 1.5 eV of the Fermi level it is lowest (0.28) at +0.65 eV."]}, "run_times": {"this_property": ["Our DFT code, r²SCAN single point with density of states (8 atoms, 500 k-points, 3,249-point k-mesh for the density of states): 63 s on 4 vCPUs (Intel Xeon)."]}}